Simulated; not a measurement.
{"formula": "Al5C3N", "space_group": "P6_3mc", "property": "large polarons", "method": {"name": "r²SCAN, by Fröhlich's model and Feynman's solution of it, from the band masses, the Born charges and the vibrations at Γ", "program": "dft", "known_error": "In our tests on six simple semiconductors and halides, the electrons' coupling lay within 20% of the value that follows from measurements in five (listed by Devreese, arXiv:cond-mat/0004497) and was half of it in CuCl (whose measured phonon we took from memory), and holes, edges of d or f bands and compounds of Pb, Bi or Po weren't tested."}, "notes": ["Masses are in electron masses, at the polar phonons' energy from each band edge, and α is the Fröhlich coupling. The model leaves out short-range forces, which can trap a carrier whatever its α.", "The remaining notes are on the crystal's structure and ground state.", "A real form can lie above another if it is made at high pressure or temperature. DFT can also misrank two forms, as r²SCAN puts rutile above anatase, and hcp Co above bcc.", "The gap in r²SCAN is typically 20 to 30% too narrow, by our tests."], "caution": "Some of these results are doubtful; see the notes after them.", "values": {"electron_frohlich_coupling": 0.67, "electron_polaron_binding_meV": 59, "electron_polaron_mass_m_e": 0.44, "hole_frohlich_coupling": null, "hole_polaron_binding_meV": null, "hole_polaron_mass_m_e": null, "mean_longitudinal_polar_phonon_meV": 88}, "structure": {"cell": {"a": 3.289, "c": 21.682}, "sites": [["Al", "2a", 0, 0, 0], ["Al", "2a", 0, 0, 0.1883], ["Al", "2b", "1/3", "2/3", 0.0846], ["Al", "2b", "1/3", "2/3", 0.3028], ["Al", "2b", "1/3", "2/3", 0.8946], ["C", "2a", 0, 0, 0.0985], ["C", "2a", 0, 0, 0.3455], ["C", "2b", "1/3", "2/3", 0.9817], ["N", "2b", "1/3", "2/3", 0.218]], "relaxed_in": "r²SCAN", "starting_structure": "a measured one from the Crystallography Open Database"}, "ground_state": {"method": "r²SCAN", "program": "dft", "energy_above_hull_meV_per_atom": 54, "magnetic_order": "none"}, "notes_on_the_results": {"notes": ["ε∞ is 6.47 and ε₀ is 14.0, and 1/ε∞ − 1/ε₀, as a mean over directions, is 0.0830. The longitudinal polar modes that screen most lie between 64 and 111 meV.", "Electrons, at M: the conductivity mass is 0.39, and α uses ⟨√m⟩² = 0.41. Summed over the polar modes, α is 0.67, and with a mean phonon of 88 meV the length √(ħ/2mω) is 10.3 Å. The polaron is bound by 59.4 meV, and its mass is 0.44. With the band's anisotropy, the coupling adds to the polaron's mass, to first order, as α = 0.78 would in a round band. By direction and band, the masses run from about 0.20 to 1.1 or more, so one mass stands for them only roughly.", "Holes, at Γ: by our interpolation, one of their bands is flat, or curves the other way, in some direction, so no mass is given, and the model isn't applied.", "Each band within 0.12 eV of an edge is calculated out to 0.4 Å⁻¹ from it, and interpolated smoothly between the calculated directions. The conductivity mass is from the carriers' mean squared speed in those bands, by Boltzmann's weights. Their kT is set to two fifths of the phonons' energy, so that a parabolic band's current would be carried at that energy.", "For the coupling and the range of masses, a band is taken as a parabola in each direction, which understates α and the polaron's mass where it flattens further out. Where it doesn't reach the phonons' energy, the parabola is fitted where it comes nearest to that, and is rough. In the coupling, a split-off band counts by its Boltzmann factor at 300 K, or is left out if it's over 0.04 eV away and flat in some direction. A polaron's mass is the conductivity mass times the factor that Feynman's whole solution gives for the ellipsoid that best fits its band.", "With so narrow a calculated gap, ε∞ and a light band's mass can be far off, and the polarons' values with them.", "The remaining notes are on the crystal's structure and ground state.", "Another structure of this formula, one from the Materials Project in space group P6_3/mmc, lies 8 meV per atom below the crystal."]}, "run_times": {"this_property": ["r²SCAN DFPT Γ-point phonons, permittivity and Born charges with their ground state (18 atoms, 128 k-points, 128-point k-mesh for the field's response in a reduced basis): 75 s on 16 vCPUs (AMD EPYC).", "r²SCAN single point with band energies, 3 runs (18 atoms, 98 k-points): from 12 s (bands at 42 k-points) to 52 s (bands at 169 k-points) on 4 vCPUs, summing to 77 s.", "Together these used 25 vCPU-minutes."]}}